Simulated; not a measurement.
{"formula": "KNa4SbO5", "space_group": "C2/m", "property": "Mössbauer parameters", "of": {"nucleus": "121Sb"}, "method": {"name": "r²SCAN", "program": "dft", "known_error": "In our tests its isomer shifts missed 16 measured ones by 0.5 mm/s on average, and its quadrupole couplings missed 83 measured ones of various elements, three of them Sb's, by 10% in the median."}, "notes": ["The parameters are for atoms at rest. Velocities are for the γ ray of 37.13 keV. The coupling is eQVzz, for the ground level's tabulated quadrupole moment Q of −543 mb (Stone, IAEA, INDC(NDS)-0833, 2021).", "The isomer shift is against InSb, from the density at the nucleus by a straight line that is fitted to the measured shifts of 16 sites. In our tests that line put InSb itself at +0.47 mm/s, and not at zero. How well it ranks similar crystals hasn't been tested.", "Spin–orbit coupling is left out, which can move the gradients at and beside Sb. In our tests it moved some heavy elements' by next to nothing, and Bi's in Bi₂Se₃ by over half.", "The remaining notes are on the crystal's structure and ground state.", "The gap in r²SCAN is typically 20 to 30% too narrow, by our tests."], "values": {"sites": {"Sb": {"isomer_shift_mm_per_s": 6.73, "quadrupole_coupling_mm_per_s": -11.37, "Vzz_1e21_V_per_m2": 25.9, "asymmetry": 0.08, "Vzz_axis": "along b (towards a neighbouring O)"}}}, "structure": {"cell": {"a": 10.793, "b": 4.386, "c": 7.183, "beta": 105.74}, "sites": [["K", "2a", 0, 0, 0], ["Na", "4i", 0.3173, 0, 0.6262], ["Na", "4i", 0.3161, 0, 0.2326], ["Sb", "2c", 0, 0, 0.5], ["O", "2d", 0, 0.5, 0.5], ["O", "4i", 0.1344, 0, 0.3583], ["O", "4i", 0.138, 0, 0.7508]], "relaxed_in": "r²SCAN", "starting_structure": "a calculated one, made by putting other elements into a structure from the Materials Project or the Crystallography Open Database and relaxing it with the learned potential PET-OMat"}, "ground_state": {"method": "r²SCAN", "program": "dft", "energy_above_hull_meV_per_atom": 53, "magnetic_order": "none"}, "notes_on_the_results": {"notes": ["By Löwdin's projections, Sb's valence shell holds 1.06 s and 1.87 p electrons, of which the p orbital along the axis of Vzz holds 0.62 electrons, and the two across it 0.63 each on average. These counts move charge from anions to cations, so they compare only between sites with like neighbours, and to about 0.03 electron. In our tests an imbalance of under 0.2 electron followed the gradient poorly. In a few test crystals an s electron was worth about −19 mm/s of shift, and a p electron +1."]}, "run_times": {"this_property": ["r²SCAN single point with electric field gradients (11 atoms, 240 k-points): 23 s on 4 vCPUs (Intel Xeon).", "r²SCAN single point (11 atoms, 240 k-points): 32 s on 4 vCPUs (Intel Xeon).", "Together these used 3.7 vCPU-minutes."]}}